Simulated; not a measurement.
{"formula": "MgNiPt6", "space_group": "P4/mmm", "property": "orbital make-up of the electronic states", "method": {"name": "r²SCAN, with Löwdin's projections of the states", "program": "our DFT code", "known_error": "In our tests on 61 crystals, our DFT code and VASP agreed within 0.05 eV on a centre and 1 point on a share nine times in ten, but another choice of orbitals often changes a share by 10 to 60% of itself, and typically moves a centre by 0.1 eV, or by 0.3 for an early metal's d and 0.7 for a metal's p."}, "notes": ["Our DFT code projects the states on free atoms' orbitals, made orthogonal by Löwdin's method, and our own script averages over energy, so counts and shares are approximate.", "A shell's centre is the mean energy of the middle 80% of its filled states, over all its element's atoms, and its marks are the means around their 10% and 90% points. Its count includes its share of the bonds, so a formally empty shell has one too.", "Energies are from the Fermi level, and states are counted down to −12 eV. A shell may have gaps between its marks, so its centre is a mean and needn't be a level. Weight in a distant band can pull a mark far out, and the centre too.", "Densities of states are of both spins, and are converged to about 5%, except beside narrow peaks and in dips. Those at the Fermi level are averaged over about 0.1 eV, so beside a steep edge they take in its tail.", "The rest of the states lies in shells that aren't named, such as most elements' outer s, or in no orbital, as between the atoms. Most metals' empty p shells aren't projected on, so their neighbours' counts and shares take in part of that weight.", "These states are calculated without spin–orbit coupling, which would split Pt 5d.", "The remaining notes are on the crystal's structure and ground state.", "r²SCAN can give a metal moments that are too large, or that the real one lacks, and can choose the wrong order."], "caution": "The crystal's structure or ground state is in some doubt; see the notes after the results.", "values": {"filled_shells": {"Ni 3d": {"electrons_per_atom": 8.7, "centre_eV": -2.05, "lower_mark_eV": -4.3, "upper_mark_eV": -0.5}, "Pt 5d": {"electrons_per_atom": 9.0, "centre_eV": -3.49, "lower_mark_eV": -5.9, "upper_mark_eV": -1.0}}, "states_at_the_fermi_level_per_eV_per_atom": 0.89, "mean_states_per_eV_per_atom_in_ranges_from_the_fermi_level": {"−1.5 to 0 eV": 1.11, "−0.3 to 0 eV": 0.9, "0 to 0.3 eV": 0.97, "0 to 1.5 eV": 0.49}, "shares_at_the_fermi_level_percent": {"Pt 5d": 71, "Ni 3d": 18, "the rest": 11}, "states_at_the_fermi_level_per_eV_per_atom_of_its_element": {"Ni 3d": 1.29, "Pt 5d": 0.85}}, "structure": {"cell": {"a": 3.887, "c": 7.806}, "sites": [["Mg", "1a", 0, 0, 0], ["Ni", "1b", 0, 0, 0.5], ["Pt", "1c", 0.5, 0.5, 0], ["Pt", "1d", 0.5, 0.5, 0.5], ["Pt", "4i", 0, 0.5, 0.2558]], "relaxed_in": "r²SCAN", "starting_structure": "a calculated one from the Alexandria database"}, "ground_state": {"method": "r²SCAN", "program": "our DFT code", "energy_above_hull_meV_per_atom": 16, "magnetic_order": "antiferromagnetic", "kind_of_order_is_decided_in_this_method": false}, "notes_on_the_results": {"notes": ["Within 1.5 eV of the Fermi level the density of states, per eV and atom and averaged over about 0.1 eV, is highest (1.47) at the lower end of that range. Within 1.5 eV of the Fermi level it is lowest (0.14) at the upper end of that range.", "The remaining notes are on the crystal's structure and ground state.", "The magnetic order is undecided, since the lowest states are too close to rank with confidence.", "In its magnetic order, a distortion strains the crystal by up to 0.4% and shifts atoms by up to 0.02 Å, which is averaged out in the structure that is given."]}, "run_times": {"this_property": ["Our DFT code, r²SCAN single point with density of states (32 atoms, 5×5×5 k-mesh, 900-point k-mesh for the density of states, spin-polarised): 4.8 min on 16 vCPUs (AMD EPYC)."]}}